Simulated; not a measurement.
{"formula": "Ba4ZrTi3O12", "space_group": "I4mm", "property": "spin–orbit splittings at the band edges", "method": {"name": "r²SCAN with spin–orbit coupling", "program": "dft", "known_error": "In our tests on 11 semiconductors with no atom heavier than tellurium, r²SCAN's split-off energies were typically 5% under the measured ones (in Carrier and Wei, arXiv:cond-mat/0403409), while its gaps are usually too narrow, and its spin splittings have had only one test against measurement (Sakano et al., arXiv:1205.3005)."}, "notes": ["The bands, and so the gap, were made self-consistent with spin–orbit coupling, with no atom moved.", "Coordinates of k are in the reciprocal axes of the conventional cell.", "The remaining notes are on the crystal's structure and ground state.", "The gap in r²SCAN is typically 20 to 30% too narrow, by our tests."], "structure": {"cell": {"a": 8.073, "c": 8.209}, "sites": [["Ba", "8c", 0.2493, 0.2493, 0], ["Zr", "2a", 0, 0, 0.2525], ["Ti", "2a", 0, 0, 0.7505], ["Ti", "4b", 0, 0.5, 0.2376], ["O", "2a", 0, 0, -0.0004], ["O", "2a", 0, 0, 0.5147], ["O", "4b", 0, 0.5, 0.0163], ["O", "8d", 0.2496, 0, 0.7561], ["O", "8d", 0.2585, 0, 0.2594]], "relaxed_in": "r²SCAN", "starting_structure": "an ordered model of a disordered alloy, made by putting other elements into a structure from the Materials Project or the Crystallography Open Database and relaxing it with the learned potential PET-OMat"}, "values": {"r²SCAN_gap_without_the_coupling_eV": 2.47, "r²SCAN_gap_with_the_coupling_eV": 2.47, "valence_top_at": "zone-boundary point k = (0, 0, 1)", "conduction_bottom_at": "Γ", "valence_spin_splitting_meV": 0, "valence_spin_splitting_coefficient_α_eV_Å": "under 0.05", "conduction_spin_splitting_meV": 0, "conduction_spin_splitting_coefficient_α_eV_Å": "under 0.05"}, "ground_state": {"method": "r²SCAN", "program": "dft", "energy_above_hull_meV_per_atom": 7, "magnetic_order": "none"}, "notes_on_the_results": {"notes": ["Without the coupling, the valence edge at the zone-boundary point k = (0, 0, 1) has three levels within 191 meV. With it, the second pair of levels there lies 186 meV lower than the first, and the third 197 meV lower. The closest fit to one threefold level has a split-off energy of 17 meV. That doesn't count as a value, since unrelated levels can fit so small an energy by chance.", "Without the coupling, the conduction edge at Γ has three levels within 238 meV. With it, the second pair of levels there lies 227 meV higher than the first, and the third 254 meV higher. The closest fit to one threefold level has a split-off energy of 39 meV. That doesn't count as a value, since unrelated levels can fit so small an energy by chance.", "Spins at the valence edge: the band's two branches lie within 1 meV of each other. Near the zone-boundary point k = (0, 0, 1) they have no splitting that is linear in k, or one with a coefficient under 0.05 eV Å.", "Spins at the conduction edge: the band's two branches lie within 1 meV of each other. Near Γ they have no splitting that is linear in k, or one with a coefficient under 0.05 eV Å."]}, "run_times": {"this_property": ["r²SCAN+SOC single point with band energies (20 atoms, 32 k-points, with a search for the band edges over many further k-points): 51 s on 16 vCPUs (AMD EPYC)."]}}